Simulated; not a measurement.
{"formula": "Cr2Al3", "space_group": "P4_132", "property": "band gap", "method": {"name": "HSE06, without phonons or spin–orbit coupling", "program": "dft", "known_error": "In our tests HSE06 closed several narrow gaps, of up to 0.3 eV, and an optical one of 0.75 eV. A zero can also be false where the real crystal has a lower symmetry."}, "notes": ["The remaining notes are on the crystal's structure and ground state.", "r²SCAN puts the magnetic metals Cr, Fe and Co too low in energy beside many of their compounds, so one that has been made can seem unstable, most of all where that element is among its competing phases.", "r²SCAN can give a metal moments that are too large, or that the real one lacks, and can choose the wrong order."], "values": {"band_gap_eV": 0.0}, "structure": {"cell": {"a": 6.62}, "sites": [["Cr", "8c", 0.0689, 0.0689, 0.0689], ["Al", "12d", 0.125, 0.2046, 0.4546]], "relaxed_in": "r²SCAN", "starting_structure": "a guess, made by putting other elements into another crystal's structure, and relaxing or resizing it with learned potentials"}, "ground_state": {"method": "r²SCAN", "program": "dft", "energy_above_hull_meV_per_atom": 91, "band_gap_eV": 0.0, "magnetic_order": "antiferromagnetic"}, "run_times": {"this_property": ["HSE06 single point with band energies (20 atoms, 54 k-points, bands at 7 k-points, spin-polarised): 76 s on 16 vCPUs (AMD EPYC).", "HSE06 single point (20 atoms, 54 k-points, spin-polarised): 47 s on 16 vCPUs (AMD EPYC).", "Together these used 33 vCPU-minutes."]}}